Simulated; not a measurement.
{"material": "amorphous SiO₂/largely crystalline HfO₂ with an oxide layer of 50% P and 50% Tc", "family": "dipole layers between amorphous silica and largely crystalline hafnia", "design": {"dopant": "P", "codopant": "Tc", "share": 50}, "added_cations_1e14_per_cm2": {"P": 3.63, "Tc": 3.63}, "method": "Learned potentials made this structure. NEP89 quenched the two films, and PET-MAD relaxed them, and then, with every mass set to 25 u, melted the middle of the stack at 5000 K, held it at 3200 K for 4.5 ps, cooled it to 1400 K in 9 ps and then to 100 K, and relaxed it. r²SCAN at 500 eV (PAW, Γ point, dipole correction) then relaxed it for up to 12 steps, towards 0.12 eV/Å. Atoms tagged 0 stayed where the potentials put them, and those tagged 2 moved as one body. The undoped stacks' and crystalline oxides' values were calculated beforehand in the DFT code, with the same PAW files. A threshold shift is the vacuum step of a blank, which is the same stack with a layer of HfO₂, less this stack's. In trials with P alone, no chain of bonds joined the silica to the hafnia in 3 of 16 cells. The shift of such a cell is that of two separate faces with the oxide between them, and not of a bonded gate stack. In trials with Tc alone, no chain of bonds joined the silica to the hafnia in 8 of 11 cells. The shift of such a cell is that of two separate faces with the oxide between them, and not of a bonded gate stack.", "check_against_measurements": "This method missed its check: for six elements, differences between mean shifts were 0.32 V off, where 0.25 was allowed and predicting no change gives 0.44. That supports a large change's direction, and not its size. The other quantities are unchecked. No measured shift was compared for P. No measured shift was compared for Tc.", "limits": "There is no silicon channel, gate metal or fixed charge, and the layer was put at the interface by hand. The potentials have no explicit long-range electrostatics. PET-MAD's energies favour large dipoles more than r²SCAN's do, so it probably exaggerates differences between layers. The slab's free faces can set its gap. The melt's height is fixed by an assumed volume for each oxide, which the added thickness mostly repeats.", "note": "This is one small glass. Its step scatters from glass to glass by 0.6 to 1.2 V, depending on the layer, so only the mean of many is a prediction. A state's shares are as the DFT code divides it among the atoms, and another division would give other shares.", "zero_of_the_shifts": "The blank only adds HfO₂ to HfO₂, which should shift nothing, yet its vacuum step lies 0.26 ± 0.05 V from that of the stack with no layer, for an unknown cause. So the zero of these shifts is unsure by about that much, and those from the blank were mostly more negative than the measured ones.", "r2SCAN": {"vacuum_step_hafnia_less_silica_eV": -1.681, "slab_gap_eV": 1.35, "highest_filled_state_shares": {"O": 0.95, "Si": 0.0, "Hf": 0.05, "P": 0.0, "Tc": 0.0}, "lowest_empty_state_shares": {"O": 0.51, "Si": 0.0, "Hf": 0.0, "P": 0.01, "Tc": 0.47}, "threshold_shift_V": 0.33, "largest_force_left_eV_per_angstrom": 1.615, "dopants": {"P": {"effective_coordination_number": 3.85, "oxygen_bond_angstrom": 1.54, "share_of_its_oxygens_on_Si": 0.0, "share_of_its_oxygens_on_Hf": 0.44}, "Tc": {"effective_coordination_number": 3.68, "oxygen_bond_angstrom": 1.726, "share_of_its_oxygens_on_Si": 0.0, "share_of_its_oxygens_on_Hf": 0.11}}, "Si_O_Si_bridges": 48, "oxygens_on_one_Si": 0, "O_O_bonds": 0}, "structure_from_the_learned_potentials": {"cell_angstrom": [10.5, 10.5, 31.0], "elements": "O O O O Si O O Si O Si O Si O O O O O Si Si O O Si Si Si O Si O O O Si O O O Si Si O O O Si O Si O O Si O Si O O Si O O O O O Si O O O O O O Si O Si Si O O O Si O O Si O O Hf O O O O O Hf O Hf Hf O O O Hf Hf O Hf Hf O O Hf Hf O O O O O O O O O Hf O O Hf Hf O O O O O O O Hf O O O Hf Hf Hf O Hf Hf O O O Hf O O O Hf O O O Hf O Hf O Hf O O O O O O O P O Tc O O Tc O Tc O O O O O O O O P O O O O O Tc P P O", "tags": "11101010110011101010101001111111010100000111000000000001100111001111000111221212221211212222211111112212122121221211212111211122221221122111212211111111111111111111111111111111", "positions_angstrom": [[2.387, 5.822, 11.335], [7.702, 8.392, 9.455], [9.839, 2.476, 11.877], [5.884, 2.443, 5.394], [0.717, 1.77, 11.378], [0.564, 1.267, 5.309], [7.216, 1.765, 11.867], [8.22, 1.629, 8.194], [8.66, 6.022, 9.348], [3.637, 5.34, 10.399], [4.979, 0.571, 7.159], [3.121, 4.092, 7.577], [7.338, 1.488, 18.062], [0.456, 9.391, 9.597], [0.908, 8.038, 11.808], [8.508, 2.124, 5.154], [9.086, 9.332, 11.499], [9.2, 8.319, 5.771], [1.405, 8.282, 8.886], [8.0, 7.351, 5.165], [5.779, 0.948, 9.724], [5.835, 0.018, 8.412], [7.703, 8.607, 11.069], [1.862, 1.843, 8.671], [3.276, 1.653, 5.525], [4.304, 7.813, 8.968], [8.464, 2.145, 9.678], [3.136, 4.968, 8.913], [10.155, 5.744, 11.505], [0.978, 6.575, 11.075], [8.004, 4.291, 11.266], [0.897, 6.849, 9.465], [7.012, 6.582, 7.442], [8.612, 5.772, 10.964], [3.934, 6.487, 6.064], [2.921, 8.522, 9.415], [9.583, 1.3, 7.391], [5.411, 6.386, 5.369], [4.66, 1.943, 6.344], [0.157, 7.94, 5.122], [6.974, 6.236, 5.841], [0.756, 0.221, 11.866], [3.207, 1.891, 9.612], [8.374, 2.697, 11.195], [1.915, 0.639, 7.58], [9.534, 1.0, 5.787], [1.792, 3.168, 7.709], [2.84, 7.321, 5.204], [8.152, 7.243, 8.402], [7.395, 0.229, 8.006], [2.162, 9.77, 5.319], [4.149, 7.168, 7.505], [7.429, 4.682, 5.523], [3.195, 5.057, 6.289], [1.643, 8.293, 5.702], [4.612, 1.368, 11.864], [4.631, 6.639, 10.09], [9.048, 9.944, 5.52], [7.467, 2.858, 7.436], [7.762, 7.041, 11.62], [4.212, 3.948, 11.028], [6.043, 0.771, 11.31], [4.41, 3.12, 7.433], [1.981, 0.748, 5.934], [3.576, 2.426, 11.136], [0.66, 1.8, 9.74], [5.357, 9.025, 8.78], [2.099, 2.486, 11.844], [7.337, 3.072, 5.828], [9.196, 7.953, 7.374], [1.437, 8.235, 7.298], [0.179, 9.372, 11.215], [2.33, 6.19, 20.242], [0.618, 8.639, 22.199], [2.281, 0.538, 25.45], [0.529, 6.936, 25.874], [5.804, 1.265, 20.339], [2.284, 9.784, 23.866], [7.611, 0.676, 21.914], [5.782, 9.792, 23.862], [9.28, 0.539, 25.448], [5.782, 7.265, 24.063], [9.309, 10.032, 21.752], [5.781, 0.541, 25.447], [0.471, 5.906, 21.904], [4.388, 10.122, 17.742], [5.781, 2.015, 24.057], [7.728, 2.074, 20.335], [7.532, 8.378, 24.346], [7.532, 4.496, 25.819], [5.781, 5.791, 25.451], [0.533, 3.124, 24.348], [4.032, 4.495, 25.823], [7.38, 10.485, 15.767], [0.657, 7.42, 20.497], [0.571, 2.081, 20.536], [10.09, 6.401, 14.899], [4.151, 5.956, 21.957], [5.788, 8.639, 20.294], [9.43, 3.332, 20.289], [0.531, 4.494, 25.82], [9.282, 7.26, 24.053], [9.274, 8.514, 20.453], [7.534, 6.938, 25.873], [7.478, 8.677, 22.224], [7.532, 3.128, 24.345], [2.281, 7.257, 24.06], [9.393, 5.987, 19.909], [4.03, 8.376, 24.35], [9.297, 4.721, 21.701], [7.532, 9.746, 25.821], [0.53, 9.744, 25.817], [7.45, 3.363, 22.081], [2.281, 2.007, 24.058], [0.535, 0.67, 22.027], [4.004, 8.631, 22.195], [4.029, 6.937, 25.878], [5.778, 4.748, 21.786], [9.282, 2.01, 24.059], [4.022, 2.023, 18.405], [4.08, 3.376, 22.236], [2.28, 4.79, 21.738], [4.031, 3.127, 24.348], [7.501, 7.487, 20.485], [7.545, 5.936, 21.823], [2.288, 10.028, 21.752], [2.281, 5.787, 25.452], [5.781, 4.543, 23.864], [4.031, 1.687, 25.874], [4.033, 9.745, 25.823], [3.887, 2.098, 20.514], [7.53, 1.688, 25.872], [9.279, 9.788, 23.863], [0.52, 3.389, 22.242], [5.82, 10.141, 21.744], [9.282, 4.537, 23.862], [0.531, 1.685, 25.878], [2.522, 0.813, 16.691], [3.987, 7.415, 20.535], [2.202, 3.389, 20.345], [9.281, 5.79, 25.446], [8.01, 7.266, 18.396], [0.532, 8.373, 24.345], [2.284, 4.536, 23.867], [1.513, 2.159, 14.551], [1.498, 4.652, 14.426], [5.433, 4.833, 17.581], [1.574, 6.012, 16.762], [4.963, 1.436, 16.183], [2.135, 8.588, 16.723], [2.459, 3.398, 14.731], [5.873, 6.041, 19.875], [0.884, 2.081, 16.503], [4.588, 8.109, 15.672], [9.357, 0.847, 20.107], [3.756, 8.494, 17.064], [7.157, 3.944, 19.316], [6.843, 1.423, 16.419], [4.875, 3.947, 20.004], [9.505, 5.48, 17.349], [4.067, 7.358, 18.314], [4.021, 0.645, 21.996], [6.52, 9.679, 11.531], [0.116, 7.453, 18.448], [10.428, 0.795, 16.044], [2.423, 3.396, 16.329], [5.846, 4.668, 18.969], [0.744, 2.199, 18.234], [10.291, 3.505, 16.052], [7.516, 2.679, 15.568], [3.742, 3.462, 14.047], [2.331, 8.665, 20.223], [0.387, 5.299, 15.85], [3.884, 1.071, 17.28], [9.366, 6.565, 18.412], [2.26, 0.875, 20.193]]}, "structure_after_r2SCAN": {"cell_angstrom": [10.5, 10.5, 31.0], "elements": "O O O O Si O O Si O Si O Si O O O O O Si Si O O Si Si Si O Si O O O Si O O O Si Si O O O Si O Si O O Si O Si O O Si O O O O O Si O O O O O O Si O Si Si O O O Si O O Si O O Hf O O O O O Hf O Hf Hf O O O Hf Hf O Hf Hf O O Hf Hf O O O O O O O O O Hf O O Hf Hf O O O O O O O Hf O O O Hf Hf Hf O Hf Hf O O O Hf O O O Hf O O O Hf O Hf O Hf O O O O O O O P O Tc O O Tc O Tc O O O O O O O O P O O O O O Tc P P O", "tags": "11101010110011101010101001111111010100000111000000000001100111001111000111221212221211212222211111112212122121221211212111211122221221122111212211111111111111111111111111111111", "positions_angstrom": [[2.374, 5.816, 11.333], [7.695, 8.389, 9.458], [9.836, 2.469, 11.88], [5.884, 2.443, 5.394], [0.71, 1.763, 11.372], [0.564, 1.267, 5.309], [7.207, 1.778, 11.864], [8.22, 1.629, 8.194], [8.666, 6.029, 9.355], [3.629, 5.338, 10.397], [4.979, 0.571, 7.159], [3.121, 4.092, 7.577], [7.603, 2.216, 17.992], [0.455, 9.391, 9.596], [0.907, 8.038, 11.807], [8.508, 2.124, 5.154], [9.084, 9.329, 11.495], [9.2, 8.319, 5.771], [1.405, 8.285, 8.881], [8.0, 7.351, 5.165], [5.773, 0.95, 9.726], [5.835, 0.018, 8.412], [7.7, 8.607, 11.069], [1.862, 1.843, 8.671], [3.276, 1.653, 5.525], [4.302, 7.812, 8.966], [8.469, 2.141, 9.68], [3.121, 4.961, 8.919], [10.153, 5.753, 11.512], [0.973, 6.579, 11.062], [8.012, 4.292, 11.27], [0.889, 6.853, 9.458], [7.012, 6.582, 7.442], [8.611, 5.776, 10.966], [3.934, 6.487, 6.064], [2.917, 8.513, 9.426], [9.583, 1.3, 7.391], [5.411, 6.386, 5.369], [4.66, 1.943, 6.344], [0.157, 7.94, 5.122], [6.974, 6.236, 5.841], [0.75, 0.218, 11.865], [3.2, 1.885, 9.618], [8.374, 2.699, 11.189], [1.915, 0.639, 7.58], [9.534, 1.0, 5.787], [1.792, 3.168, 7.709], [2.84, 7.321, 5.204], [8.152, 7.243, 8.402], [7.395, 0.229, 8.006], [2.162, 9.77, 5.319], [4.149, 7.168, 7.505], [7.429, 4.682, 5.523], [3.195, 5.057, 6.289], [1.643, 8.293, 5.702], [4.609, 1.375, 11.87], [4.626, 6.633, 10.088], [9.048, 9.944, 5.52], [7.467, 2.858, 7.436], [7.761, 7.043, 11.627], [4.199, 3.944, 11.034], [6.041, 0.776, 11.308], [4.41, 3.12, 7.433], [1.981, 0.748, 5.934], [3.568, 2.423, 11.131], [0.661, 1.804, 9.741], [5.351, 9.027, 8.788], [2.096, 2.468, 11.861], [7.337, 3.072, 5.828], [9.196, 7.953, 7.374], [1.437, 8.235, 7.298], [0.174, 9.368, 11.209], [2.669, 6.215, 20.325], [0.917, 8.652, 22.276], [2.604, 0.557, 25.542], [0.851, 6.956, 25.966], [6.125, 1.321, 20.43], [2.607, 9.804, 23.957], [7.911, 0.69, 22.066], [6.104, 9.811, 23.954], [9.603, 0.558, 25.54], [6.104, 7.284, 24.155], [9.613, 10.024, 21.846], [6.104, 0.561, 25.538], [0.795, 5.926, 21.97], [4.854, 10.348, 17.265], [6.104, 2.034, 24.148], [8.023, 2.1, 20.554], [7.855, 8.398, 24.438], [7.854, 4.516, 25.911], [6.103, 5.81, 25.543], [0.855, 3.144, 24.44], [4.355, 4.515, 25.914], [7.532, 11.652, 15.523], [0.983, 7.427, 20.579], [0.852, 2.095, 20.658], [9.439, 6.086, 14.817], [4.518, 5.991, 22.018], [6.106, 8.704, 20.362], [9.718, 3.352, 20.394], [0.854, 4.514, 25.911], [9.604, 7.279, 24.145], [9.592, 8.506, 20.513], [7.857, 6.958, 25.965], [7.798, 8.69, 22.286], [7.855, 3.148, 24.437], [2.604, 7.276, 24.152], [9.692, 5.962, 19.982], [4.353, 8.396, 24.442], [9.613, 4.739, 21.815], [7.854, 9.766, 25.913], [0.852, 9.763, 25.908], [7.822, 3.367, 22.278], [2.604, 2.027, 24.15], [0.828, 0.684, 22.13], [4.331, 8.657, 22.267], [4.352, 6.956, 25.97], [6.106, 4.721, 21.844], [9.605, 2.03, 24.15], [4.318, 1.969, 18.517], [4.419, 3.391, 22.305], [2.629, 4.817, 21.819], [4.353, 3.147, 24.439], [7.794, 7.52, 20.545], [7.814, 5.966, 21.856], [2.587, 10.05, 21.853], [2.603, 5.807, 25.543], [6.103, 4.562, 23.956], [4.353, 1.707, 25.966], [4.355, 9.765, 25.915], [4.164, 2.114, 20.586], [7.853, 1.708, 25.963], [9.601, 9.807, 23.955], [0.818, 3.415, 22.335], [6.119, 10.168, 21.852], [9.605, 4.556, 23.954], [0.854, 1.705, 25.969], [2.75, 1.057, 16.728], [4.305, 7.463, 20.598], [2.472, 3.394, 20.462], [9.604, 5.81, 25.537], [8.345, 7.272, 18.446], [0.855, 8.393, 24.437], [2.606, 4.556, 23.958], [1.619, 2.121, 14.682], [1.051, 4.497, 14.31], [6.003, 4.513, 17.667], [1.166, 6.385, 16.173], [5.059, 2.057, 16.175], [2.826, 8.604, 16.178], [2.304, 3.53, 14.762], [6.051, 6.166, 19.796], [0.91, 2.077, 16.6], [5.396, 7.91, 15.774], [9.623, 0.852, 20.224], [4.344, 8.606, 16.876], [7.259, 4.077, 19.942], [6.942, 2.436, 16.421], [4.902, 4.103, 20.005], [9.706, 5.386, 17.457], [4.33, 7.68, 18.328], [4.324, 0.672, 22.072], [6.518, 9.685, 11.534], [0.458, 7.348, 18.483], [10.642, 0.632, 16.29], [2.243, 3.712, 16.325], [6.058, 4.696, 19.138], [0.939, 2.234, 18.319], [10.177, 3.307, 16.132], [7.478, 3.79, 15.618], [3.523, 3.85, 14.037], [2.624, 8.69, 20.32], [0.065, 5.28, 15.692], [4.148, 1.305, 17.202], [9.67, 6.531, 18.514], [2.543, 0.894, 20.293]]}, "run_times": ["melt and quench of 2 cells with the learned potential PET-MAD, 64 runs (176 atoms): 3,109 to 8,227 s each on 4 vCPUs (AMD EPYC, Intel Xeon).", "r²SCAN relaxation, 126 runs (176 atoms): 161 to 2,006 s each on 16 vCPUs (AMD EPYC, Intel Xeon).", "HSE06 single point, 3 runs (176 atoms): 823 to 1,023 s each on 16 vCPUs (AMD EPYC)."]}